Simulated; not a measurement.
{"formula": "MnRhPtIn", "space_group": "I-4m2", "property": "plasma frequency and Fermi velocity", "method": {"name": "r²SCAN", "program": "The DFT code and BoltzTraP2 26.3.1", "known_error": "In our tests on 28 metals, its plasma frequencies missed the measured ones by 13% in the median and were mostly too high, most of all in the magnets Fe and FeSn, at 1.7 and 2.6 times the measured."}, "notes": ["BoltzTraP2 interpolated the bands from 165 irreducible k-points. The sums over the Fermi surface are at 300 K, without spin–orbit coupling. The plasma frequency is Drude's, unscreened. All electrons are taken to have one mean free path λ, which isn't calculated. Correlations that make electrons heavier are left out.", "These are the figures of the magnetic order that is given, and can change much with that order.", "The remaining notes are on the crystal's structure and ground state.", "r²SCAN can give a metal moments that are too large, or that the real one lacks, and can choose the wrong order."], "caution": "The crystal's structure or ground state is in some doubt; see the notes after the results.", "values": {"plasma_frequency_eV": 3.3, "rms_fermi_velocity_1e5_m_per_s": 6.29, "resistivity_times_mean_free_path_1e-16_ohm_m2": 31.2, "lowest_plasma_frequency_eV": 2.78, "highest_plasma_frequency_eV": 4.14, "resistivity_times_mean_free_path_along_best_axis_1e-16_ohm_m2": 21.5, "resistivity_times_mean_free_path_along_worst_axis_1e-16_ohm_m2": 40.2}, "structure": {"cell": {"a": 4.217, "c": 7.055}, "sites": [["Mn", "2a", 0, 0, 0], ["Rh", "2c", 0, 0.5, 0.25], ["Pt", "2d", 0, 0.5, 0.75], ["In", "2b", 0, 0, 0.5]], "relaxed_in": "r²SCAN", "starting_structure": "a calculated one from the Alexandria database"}, "ground_state": {"method": "r²SCAN", "program": "dft", "energy_above_hull_meV_per_atom": 35, "magnetic_order": "antiferromagnetic"}, "notes_on_the_results": {"notes": ["The plasma frequency is 2.78 eV in the ab plane and 4.14 along c, with a root mean square of 3.30. On their own k-mesh, these sums have 0.16 states per eV and atom at the Fermi level.", "The resistivity times λ is 40.2 × 10⁻¹⁶ Ω m² in the ab plane and 21.5 along c, with a harmonic mean of 31.2.", "The remaining notes are on the crystal's structure and ground state.", "The crystal's relaxation began in space group F-43m with 4 atoms in the primitive cell, and didn't keep that symmetry.", "Against the structure on which the magnetic orders were first compared, the lowest one's relaxation strains the crystal by up to 11.0%."]}, "run_times": {"this_property": ["r²SCAN single point with band energies, 3 runs (8 atoms, 720 k-points, spin-polarised): from 13 s (bands at 165 k-points) to 29 s (bands at 320 k-points) on 16 vCPUs, summing to 63 s.", "BoltzTraP2, band interpolation and Boltzmann transport, 2 runs (8 atoms, 12 bands): 10 s (72 irreducible k-points) and 11 s (165 irreducible k-points) on 4 vCPUs (AMD EPYC).", "Together these used 18 vCPU-minutes."]}}